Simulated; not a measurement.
{"step": "Si–Si + a free H atom → Si• + H–Si, or a bridge of H", "site": "a vacancy of O", "place": "1.3 Å into the amorphous SiO₂ from interface 2, amorphous InGaZnO₄ over amorphous SiO₂", "stack": "amorphous SiO₂ on amorphous InGaZnO₄", "series": ["the reactions of one O vacancy (at O99, a vacancy of O) in a stack of amorphous SiO₂ on amorphous InGaZnO₄, by the reagent", "the step Si–Si + a free H atom → Si• + H–Si, or a bridge of H, at the O vacancy of amorphous SiO₂ in a stack of amorphous SiO₂ on amorphous InGaZnO₄, by its depth at interface 2, amorphous InGaZnO₄ over amorphous SiO₂"], "model": "The clean cell has 245 atoms and is 11.0 × 11.0 Å in the plane. It repeats 14 Å of amorphous InGaZnO₄ and 12 Å of amorphous SiO₂, with no vacuum. The periodic stack has 14 Å of amorphous InGaZnO₄ and 12 Å of amorphous SiO₂, with two abrupt interfaces and no hydrogen. Both glasses were melted and quenched together, with walls to keep their cations from mixing, on the learned potential NEP89, and then annealed on the learned potential PET-MAD, while a restraint kept the layers from polarising along the normal. This one was chosen from 8 that r²SCAN relaxed, by their energies, gaps, built-in fields and odd coordinations. r²SCAN aged it by keeping whichever of 644 local disturbances lowered it, and relaxed its atoms and its period at a fixed area. The disorder of so small a cell leaves a built-in field of about 0.6 V/nm in the amorphous SiO₂, in r²SCAN. It is one model of many possible local structures.", "method": "Plane-wave PAW DFT in our DFT code, with waves that fade out about a cutoff of 510 eV and end at 561, the one k-point (¼, ¼, ¼) and 0.01 eV of Gaussian smearing. A model of springs sketched routes for this step, with its possible partners and the sides from which they meet. A learned potential followed those, and proposed 2 routes. The meta-GGA r²SCAN took a single point at each one's top, and relaxed the ends of each, with all atoms free in a fixed lattice. It ran a climbing-image nudged elastic band of five inner images on 1 of them. The screened hybrid HSE06 then relaxed that route's ends and band again. The values in the double range-separated hybrid HISS and the long-range corrected hybrid LC-ωPBE are single points on HSE06's structures. The values in r²SCAN+rVV10 and the GGA RPBE are single points on r²SCAN's structures. The periodic images of each stage's fitted dipole are removed by this study's own model of layered dielectrics. Every functional's start, top and end were solved with a search for lower electronic states. This is one step at one site of one model, and another mechanism can be lower. The energies have no vibrations, tunnelling or temperature.", "known_errors": "Against 10 measured activation energies of H₂'s reaction with dangling bonds and of the H's loss, with zero-point terms, HSE06 was 0.35 eV off on average (16% of their size). That missed our marks, but beat predicting no change between like cases. The others' mean misses were: HISS 0.36 eV (17%), r²SCAN 0.39 eV (18%). At the Si and Ge of a channel, its barriers counted from H₂ in the gas were on average 0.33 eV too low (21%), and its energies to free an H atom 0.48 eV too high (18%). Some of the measured barriers count from H₂ dissolved in the oxide, which could move that first error by 0.1 eV (6%) either way. Those are all in Si, SiGe, SiC or SiO₂, and no other material's, passivant's or step's energy was checked. In 162 cases drawn at random, a wider search from another seed found a top over 0.1 eV lower in r²SCAN for 11, by up to 1.05 eV (65% of its barrier). In 124 cases, VASP's r²SCAN barrier on the same structures differed by 0.01 eV on average (0.9%). A site alone was relaxed once from the clean stack's structure, with no search for lower forms. ", "notes": ["In r²SCAN the start reacted as it relaxed, so it was relaxed again with Si152–H246 held apart, at about a learned potential's distance. It is no minimum, and energies that count from it depend on that distance.", "In r²SCAN the program warned that the band's barrier is doubtful.", "In r²SCAN no point of the path is higher than its start, which stands for the top."], "conventions": "The reaction energy is the end's less the start's. Each is this route's own local minimum, with the reactants or the products side by side, and their lowest form can lie well under it. Atoms keep their numbers in the clean stack, but for added ones and the site's own H, which follow those, and z runs across the layers. Each near atom is given in one periodic image, so a bond may cross the cell's edge. An IAO charge is an atom's charge in our DFT code's intrinsic atomic orbitals.", "bonds_in_HSE06": {"broken": ["Si152–Si154"], "formed": ["In34–O103", "Si152–H246"]}, "barrier_eV": {"HSE06": 0.03, "HISS": 0.05}, "reverse_barrier_eV": {"HSE06": 1.35, "HISS": 1.47}, "reaction_energy_eV": {"HSE06": -1.32, "HISS": -1.42}, "agreement_of_the_functionals": {"spread_of_the_barrier": "0.05 eV, where HSE06's barrier is 0.03 eV", "all_give_the_reaction_energy_one_sign": true}, "paths": {"HSE06": {"distance_along_it_angstrom": [0.0, 0.68, 1.43, 2.19, 2.97, 3.73, 4.6], "uncorrected_energy_eV": [0.0, 0.01, 0.03, -0.43, -1.0, -1.27, -1.32], "lengths_angstrom": {"In34–O103": [2.82, 2.79, 2.74, 2.65, 2.42, 2.33, 2.35], "Si152–Si154": [2.45, 2.46, 2.47, 2.62, 3.01, 3.27, 3.37], "Si152–H246": [3.39, 3.0, 2.36, 1.61, 1.49, 1.47, 1.47]}}}, "rates": {"about": "Estimates as (kT/h) exp(−barrier/kT), with any zero-point term above, and with no entropy or tunnelling. They are for atoms that already lie as at that end, so the supply of a reactant isn't in them. A barrier under 0.15 eV has none, nor has a path with no top between its ends, or an end that is held or that lies over a dip. The isotope ratio is from the harmonic partition functions of the modes above. An error of 0.1 eV is a factor of 18 at 125 °C, and of 6 at 400 °C.", "reverse at 125 °C": {"log10_per_second": {"HSE06": -1.6, "HISS": -3.1}, "spread_in_decades": 1.5}, "reverse at 400 °C": {"log10_per_second": {"HSE06": 4.6, "HISS": 3.7}, "spread_in_decades": 0.9}}, "electrons_in_HSE06": {"gap of amorphous InGaZnO₄, eV": 2.62, "start": {"iao_charges": {"H246": 0.01, "Si154": 1.3, "Si152": 1.4}, "hirshfeld_spins": {"H246": 0.85}, "localised orbitals over the valence edge of amorphous InGaZnO₄": [{"eV": 0.05, "spin": "down", "filling": 1.0, "largest_shares": {"Si154": 0.22, "Si152": 0.19, "O217": 0.1, "O222": 0.1}}, {"eV": 0.08, "spin": "up", "filling": 1.0, "largest_shares": {"Si154": 0.19, "Si152": 0.17, "H246": 0.13, "O222": 0.09}}]}, "top": {"iao_charges": {"H246": 0.03, "Si154": 1.3, "Si152": 1.36}, "hirshfeld_spins": {"H246": 0.71}, "localised orbitals over the valence edge of amorphous InGaZnO₄": [{"eV": 0.0, "spin": "down", "filling": 1.0, "largest_shares": {"Si154": 0.16, "Si152": 0.14, "O217": 0.09, "O222": 0.08}}, {"eV": 0.58, "spin": "up", "filling": 1.0, "largest_shares": {"H246": 0.3, "Si154": 0.19, "Si152": 0.14, "O222": 0.09}}, {"eV": 4.99, "spin": "down", "filling": 0.0, "largest_shares": {"H246": 0.35}}]}, "end": {"iao_charges": {"H246": -0.16, "Si154": 1.33, "Si152": 1.52}, "hirshfeld_spins": {"Si154": 0.56}, "localised orbitals over the valence edge of amorphous InGaZnO₄": [{"eV": 2.1, "spin": "up", "filling": 1.0, "largest_shares": {"Si154": 0.46, "H246": 0.15, "O71": 0.1, "O138": 0.07}}, {"eV": 4.84, "spin": "down", "filling": 0.0, "largest_shares": {"Si154": 0.15, "H246": 0.04, "O71": 0.04, "O138": 0.03}}]}}, "ends_in_HSE06": {"start": [{"atom": "H246", "bonds_angstrom": {}}, {"atom": "Si154", "bonds_angstrom": {"O93": 1.648, "O71": 1.65, "O138": 1.652, "Si152": 2.453}, "bond_angles_degrees": [96.8, 99.9, 100.1, 111.6, 119.4, 126.7]}, {"atom": "Si152", "bonds_angstrom": {"O222": 1.639, "O217": 1.659, "O118": 1.667, "Si154": 2.453}, "bond_angles_degrees": [95.7, 104.0, 105.6, 108.5, 113.5, 128.4]}], "end": [{"atom": "H246", "bonds_angstrom": {"Si152": 1.47}}, {"atom": "Si154", "bonds_angstrom": {"O93": 1.629, "O71": 1.645, "O138": 1.648}, "bond_angles_degrees": [99.3, 103.3, 116.5]}, {"atom": "Si152", "bonds_angstrom": {"H246": 1.47, "O222": 1.632, "O217": 1.646, "O118": 1.668}, "bond_angles_degrees": [102.8, 107.1, 107.7, 108.7, 113.2, 117.4]}]}, "near_atoms_in_HSE06_angstrom": {"start": {"H246": [0.91, -0.5, -0.9], "Si152": [0.43, 0.55, 2.28], "O118": [1.07, -0.96, 1.94], "O93": [-2.2, 1.39, 0.04], "Si154": [-1.74, 1.47, 1.62], "O217": [1.34, 1.8, 1.68], "O126": [0.37, 2.83, -0.43], "O96": [-0.81, 1.49, -2.4], "Si160": [1.36, 3.16, 0.78], "O240": [-1.25, -2.02, -2.65], "O84": [1.65, 1.93, -2.58], "O113": [0.67, -3.43, -1.39], "Si153": [1.46, -2.36, 2.73], "O110": [3.65, 1.04, -1.13], "O222": [0.46, 0.63, 3.92], "O71": [-1.55, 3.03, 2.11], "Si166": [-3.56, 1.88, -0.69], "O138": [-3.19, 1.2, 2.35], "O132": [4.24, 0.87, 1.4], "O211": [-2.81, -1.43, 3.53], "O213": [0.48, -2.47, 4.02], "O103": [3.07, -2.38, 3.15], "O82": [-3.91, 3.34, 0.0], "O90": [3.1, 1.82, 3.74], "Zn43": [-3.72, 0.15, 3.86], "In29": [0.31, -0.91, 5.4], "Zn42": [-1.09, 3.9, 3.85], "In21": [-3.77, 3.25, 2.55], "Zn59": [1.4, 1.95, 5.18], "In34": [4.72, -4.57, 2.48]}, "top, those over 0.1 Å from the start": {"H246": [0.0, 0.0, 0.0]}, "end, those over 0.1 Å from the start": {"H246": [-0.35, -0.18, 1.48], "Si152": [0.84, 0.22, 2.25], "O118": [1.82, -1.13, 2.14], "O93": [-2.46, 1.55, -0.14], "Si154": [-2.09, 1.69, 1.44], "O217": [1.4, 1.62, 1.6], "O126": [0.31, 2.75, -0.41], "O96": [-0.93, 1.54, -2.44], "Si160": [1.35, 3.03, 0.78], "O84": [1.54, 2.07, -2.65], "Si153": [1.72, -2.6, 2.85], "O110": [3.37, 1.03, -1.08], "O222": [0.52, 0.46, 3.83], "O71": [-1.85, 3.21, 2.01], "Si166": [-3.8, 2.01, -0.93], "O138": [-3.52, 1.35, 2.19], "O213": [0.59, -2.57, 4.01], "O103": [3.27, -2.88, 3.44], "O82": [-4.13, 3.47, -0.31], "O90": [3.02, 1.73, 3.76], "Zn43": [-3.7, 0.19, 3.71], "In21": [-3.96, 3.39, 2.66], "Zn59": [1.41, 1.86, 5.11], "In34": [4.63, -4.56, 2.53]}}, "run_times": ["r²SCAN relaxation in our DFT code (245 atoms): 102 s on 16 vCPUs (AMD EPYC).", "r²SCAN single point with a search for lower states in our DFT code, 4 runs (244 to 245 atoms): 126 to 707 s each on 16 vCPUs (AMD EPYC, Intel Xeon).", "sketches of the reaction's routes from a model of springs: 5 s on 2 vCPUs (AMD EPYC).", "searches for saddles and their ends with a learned potential, and not DFT (245 atoms): 22 s on one shared H100.", "r²SCAN single point in our DFT code, 2 runs (245 atoms): 132 to 142 s each on 16 vCPUs (Intel Xeon).", "r²SCAN relaxation of a reaction's end in our DFT code, 7 runs (244 to 245 atoms): 130 to 676 s each on 16 vCPUs (AMD EPYC, Intel Xeon).", "r²SCAN elastic band in our DFT code (245 atoms): 1,018 s on 32 vCPUs (Intel Xeon).", "HSE06 relaxation in our DFT code (245 atoms): 22 s on one H200.", "HSE06 single point with a search for lower states in our DFT code, 5 runs (244 to 245 atoms): 33 to 43 s each on one H200.", "HSE06 relaxation of a reaction's end in our DFT code, 2 runs (245 atoms): 27 to 37 s each on one H200.", "HSE06 elastic band in our DFT code (245 atoms): 187 s on one H200.", "HSE06 relaxation of a reaction's end in our DFT code (244 atoms): 844 s on 16 vCPUs (Intel Xeon).", "HISS single point with a search for lower states in our DFT code, 5 runs (244 to 245 atoms): 52 to 81 s each on one H200.", "RPBE single point with a search for lower states in our DFT code, 4 runs (244 to 245 atoms): 87 to 287 s each on 16 vCPUs (AMD EPYC, Intel Xeon).", "r²SCAN+rVV10 single point with a search for lower states in our DFT code, 4 runs (244 to 245 atoms): 107 to 326 s each on 16 vCPUs (AMD EPYC, Intel Xeon).", "LC-ωPBE single point with a search for lower states in our DFT code, 5 runs (244 to 245 atoms): 61 to 74 s each on one H200.", "r²SCAN displacements of hydrogen in our DFT code, 2 runs (245 atoms): 296 to 675 s each on 16 vCPUs (AMD EPYC, Intel Xeon)."]}